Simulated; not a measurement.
{"formula": "La4InSb2", "space_group": "I-42d", "property": "Bader charges", "method": {"name": "r²SCAN+rVV10, with Bader's analysis of the density", "program": "our DFT code", "known_error": "In our tests on over 100 crystals, our DFT code's and VASP's mean charges of an element differed by 0.01 e in the median, and by about 0.3 e at most, in perchlorates, where our DFT code's match a calculation with all the electrons."}, "notes": ["A Bader charge is not an oxidation state: in a salt it's usually smaller, and in an alloy it also counts how the atoms share the space.", "Our own script averages the atoms' charges, and gives any maximum of the density on a bond between two like atoms of a non-metal or metalloid to those atoms.", "Electrons between the atoms, as in an electride, count as an atom's unless the density has a maximum there.", "The values leave out spin–orbit coupling."], "caution": "The crystal's structure or ground state is in some doubt; see the notes after the results.", "structure": {"cell": {"a": 9.695, "c": 9.803}, "sites": [["La", "16e", 0.0702, 0.1792, 0.304], ["In", "4a", 0, 0, 0], ["Sb", "8d", 0.3761, 0.25, 0.125]], "relaxed_in": "r²SCAN+rVV10", "starting_structure": "a calculated one, made by putting other elements into a structure from the Materials Project or the Crystallography Open Database and relaxing it with the learned potential PET-OMat"}, "values": {"mean_charges_e": {"La": 1.31, "In": -1.78, "Sb": -1.73}, "mean_basin_volumes_Å3": {"La": 26.2, "In": 41.5, "Sb": 42.0}}, "ground_state": {"method": "r²SCAN+rVV10", "program": "our DFT code", "energy_above_hull_meV_per_atom": 21, "magnetic_order": "ferromagnetic", "kind_of_order_is_decided_in_this_method": false}, "notes_on_the_results": {"notes": ["The remaining notes are on the crystal's structure and ground state.", "The magnetic order is undecided, since the lowest states are too close to rank with confidence. DFT often gives a metal weak moments that the real one lacks, so this one's may not be real."]}, "run_times": {"this_property": ["Our DFT code, r²SCAN+rVV10 single point with Bader charges (14 atoms, 192 k-points, spin-polarised): 81 s on 16 vCPUs (AMD EPYC)."]}}